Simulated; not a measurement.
{"formula": "Sr8PtSi2O14", "space_group": "C2", "property": "point defect", "of": {"defect": "Pt on Si's site"}, "method": {"name": "r²SCAN supercell at one k-point, searched from several starting structures in PBEsol, corrected for its size, and set against HSE06's band edges", "program": "VASP 6.6.1, with our DFT code for the band edges and the permittivity, and pydefect 0.10.1 for the correction", "known_error": "This sort of defect wasn't checked systematically, but donors' levels deeper than 0.1 eV were 0.4 eV from measured ones on average, and anion vacancies' 0.6 eV; formation energies were 0.5 eV off for Schottky and Frenkel pairs, nearly all in halides, and a like calculation of neutral oxygen vacancies was 0.8 eV off."}, "notes": ["Charges from +2 to −4 were calculated, in a supercell of 100 atoms whose images lie 10.1 Å apart. There, at one mean-value k-point, away from Γ, VASP relaxed 25 defect structures with PBEsol, and then, with r²SCAN, the best at each charge that the defect held. A relaxation stops, often at its first step in the second functional, once it is predicted to gain under 4 meV more in the first or 8 meV in the second, and that gain is counted. One that runs out of steps may have up to 50 meV left. The size correction (after Kumagai and Oba) uses a static permittivity of 12.1 to 19.3 by axis.", "The band edges are HSE06's, by our DFT code, 4.0 eV apart. Aligned by the mean electrostatic potential, HSE06's valence-band top lies 0.89 eV below r²SCAN's, and its conduction-band bottom 0.47 eV above r²SCAN's, whose gap is 2.67 eV with the supercell's settings. These values leave out spin–orbit coupling, which narrows the ground state's gap by 0.10 eV. Unless it is said below, a deep level stays put while those edges move, so its depth changes by that edge's shift.", "Each charge's spin was chosen at a k-point that splits degenerate levels, and in PBEsol unless another came close there, so a higher one may be the true one. An electron that might trap itself beside it wasn't sought. Only the nearest neighbours are listed, so longer bonds may be left out.", "The remaining notes are on the crystal's structure and ground state.", "In our tests on compounds of Rh, Ir, Pd, Pt or Au with oxygen or a halogen, the gap in r²SCAN was typically 30 to 50% narrower than HSE06's, which may itself be too wide."], "caution": "Some of these results are doubtful; see the notes after them.", "structure": {"cell": {"a": 18.93, "b": 5.729, "c": 7.183, "beta": 110.54}, "sites": [["Sr", "4c", 0.0225, 0, 0.8007], ["Sr", "4c", 0.0924, 0.4808, 0.4596], ["Sr", "4c", 0.167, 0.5014, 0.9956], ["Sr", "4c", 0.1852, 0.9958, 0.292], ["Pt", "2a", 0, 0.5003, 0], ["Si", "4c", 0.1712, 0.9787, 0.7063], ["O", "4c", 0.0383, 0.5033, 0.7598], ["O", "4c", 0.0802, 0.261, 0.1414], ["O", "4c", 0.0799, 0.7381, 0.1406], ["O", "4c", 0.0874, 0.0205, 0.541], ["O", "4c", 0.1737, 0.0283, 0.9315], ["O", "4c", 0.1974, 0.7086, 0.6965], ["O", "4c", 0.2302, 0.1551, 0.6565]], "relaxed_in": "r²SCAN", "starting_structure": "a calculated one from the Materials Project"}, "values": {"stable_charges": null, "transition_levels": null, "formation_energy_with_fermi_level_at_valence_band_top_eV": null, "formation_energy_with_fermi_level_in_mid_gap_eV": null}, "ground_state": {"method": "r²SCAN", "program": "our DFT code", "energy_above_hull_meV_per_atom": 3, "magnetic_order": "none"}, "notes_on_the_results": {"notes": ["The defect's levels aren't settled, since at a charge of −2 a run didn't finish or didn't settle, and at a charge of 0, −1 and −4 the whole cell rearranged. Started from the same rearrangement, the perfect supercell gains nothing that matters in PBEsol, so the rearrangement is the defect's own, and reaches too far for this cell.", "The study goes on without counting those runs of the defect, so none of the numbers below is settled. As the Fermi level rises through the gap, the defect's charge goes from +1 to 0, then −1, then −3, then −4. (+1/0) lies 0.43 eV above the valence-band top and 3.60 eV below the conduction-band bottom. (0/−1) lies 1.34 eV above the valence-band top and 2.69 eV below the conduction-band bottom. (−1/−3) lies 2.14 eV above the valence-band top and 1.89 eV below the conduction-band bottom. It takes more than one electron at once (negative U), and there the charge −2 lies 0.44 eV higher. (−3/−4) lies 2.70 eV above the valence-band top and 1.33 eV below the conduction-band bottom. At a charge of +1 the hole has a wide orbital made of the band's own states, so that hole's energy is counted from the valence-band top, and moves with it from r²SCAN to HSE06.", "At a charge of 0, it has 4 O at 1.92 to 1.95 Å, where Si had 4 O at 1.63 Å, and lies 0.3 Å off the site, and one O atom has moved 1.1 Å off its site. At a charge of −1, with one unpaired electron and 49% of the atoms' spin on one Pt, it has 4 O at 1.99 Å, where Si had 4 O at 1.63 Å, and 3 O atoms have moved 0.7 to 0.9 Å off their sites. At a charge of +1, with three unpaired electrons and 41% of the atoms' spin on one Pt and one O, it has 4 O at 1.92 Å, where Si had 4 O at 1.63 Å, and lies 0.5 Å off the site, and one O atom has moved 1.7 Å off its site. At a charge of −3, with one unpaired electron and 77% of the atoms' spin on one Pt and one O, it has 4 O at 2.02 to 2.06 Å, where Si had 4 O at 1.63 Å, and 2 O atoms have moved 1.0 to 1.1 Å off their sites. At a charge of −4, it has 4 O at 2.01 to 2.06 Å, where Si had 4 O at 1.63 Å, and lies 0.3 Å off the site, and 4 O atoms have moved 0.9 to 1.1 Å off their sites.", "Formation energy, not settled: 2.29 eV with the Fermi level in mid-gap (2.54 eV at the valence-band top and −4.84 eV at the conduction-band bottom), under the conditions of growth that favour the defect most, with chemical potentials, counted from the elements at 0 K, of −0.30 eV for Pt and −8.44 eV for Si, in equilibrium with O₂ gas at 1000 K and 1 bar, solid Sr₄PtO₆ from the Materials Project, solid Sr₂SiO₄ from the Materials Project and solid SrPt₂O₄ (structure by analogy). Under the conditions that favour it least, it costs 0.53 eV more. Where the energy is below zero, the defect would form until it had moved the Fermi level. These energies put the crystal 3 meV per atom above its competing phases of other formulas, which is within the functional's error, so it is taken as level with them, which narrows the chemical potentials' range or fixes them.", "At a charge of −2 the defect can capture an electron from the conduction-band bottom, which frees 2.33 eV. Its luminescence isn't settled, since its levels aren't, so these numbers are only for information. The atoms then move, by 14.0 amu^½ Å in mass-weighted distance, and give 2.26 eV to phonons, so the emission peaks at 0.07 eV. Of that relaxation, 0.55 eV is the correction for the cell's size, mostly for the ions' polarisation beyond it. The motion and its forces are only those within the cell. By the forces that set off that motion, the phonons' mean energy is 36 meV, and so the Huang–Rhys factor is 63. That makes the band 0.67 eV wide at half its height in the cold, and 0.87 eV at 300 K. The two states' parabolas cross 0.00 eV up, which is the classical barrier to capture without light. Any error in HSE06's gap passes into these energies. This capture is at the level (−2/−3), 1.70 eV above the valence-band top and 2.33 eV below the conduction-band bottom. That isn't among the levels above, since the state at a charge of −2 misses being stable by 0.44 eV where it comes nearest. In that state, it has 3 O at 1.92 to 2.02 Å, where Si had 4 O at 1.63 Å (of which 1 O is now 2.48 Å away), and lies 0.6 Å off the site, and one O atom has moved 0.8 Å away from the defect's site.", "At a charge of 0, −1, −2 and −4 at least one starting structure didn't settle, or rearranged the whole cell, and is left out. Where Pt has a partly filled d or f shell, its levels are less sure, since r²SCAN misplaces such a shell. This method has missed carriers that trap themselves on low-spin Co in its oxides, so it may miss one on Pt here, and a level near a band edge may in truth be deeper. Not every starting structure settled in the search for a distortion that traps a hole at a charge of 0, so a lower state at a charge of +1 may have been missed.", "These further numbers aren't settled. States at a charge of 0 and −1 aren't counted, since the whole cell rearranged. If they are counted, then by r²SCAN's own states, at +1, 0, −1, −2, −3 and −4, (0/−1) lies 0.93 eV above the valence-band top, and (−1/−3) lies 1.43 eV below the conduction-band bottom. The formation energy in mid-gap is then 1.36 eV, under the conditions of growth that favour the defect most. At a charge of +1 the search for a trapped hole found one that is bound by 0.44 eV, but its level reached the gap's other edge, where this method can't follow it. The distortion that traps the hole costs 0.62 eV, so that its light would peak at 2.97 eV."]}, "run_times": {"this_property": ["Our DFT code, r²SCAN single point (25 atoms, 24 k-points): 17 s on 4 vCPUs (AMD EPYC).", "Our DFT code, HSE06 single point with band energies (25 atoms, 36 k-points, bands at 3 k-points): 3.5 min on 16 vCPUs (AMD EPYC).", "Our DFT code, r²SCAN single point with band energies (25 atoms, 48 k-points, bands at 4 k-points): 38 s on 4 vCPUs (AMD EPYC).", "Our DFT code, r²SCAN DFPT Γ-point phonons, permittivity and Born charges with their ground state (25 atoms, 48 k-points, further k-points of its own for the field's response): 2.1 min on 16 vCPUs (AMD EPYC).", "pydefect, finite-size charge corrections, 31 runs: 2 to 3 s each on 4 vCPUs, summing to 74 s.", "Its runs, timed or not, include those on the perfect crystal, and any on an element, but not those behind its hull of competing phases."]}}